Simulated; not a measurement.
{"formula": "La2TiPt3Si4", "space_group": "P-4m2", "property": "band gap", "method": {"name": "HSE06, without phonons or spin–orbit coupling", "program": "dft", "known_error": "In our tests HSE06 closed several narrow gaps, of up to 0.3 eV, and an optical one of 0.75 eV. A zero can also be false where the real crystal has a lower symmetry."}, "structure": {"cell": {"a": 4.241, "c": 10.357}, "sites": [["La", "2g", 0, 0.5, 0.2591], ["Ti", "1a", 0, 0, 0], ["Pt", "1b", 0.5, 0.5, 0], ["Pt", "2g", 0, 0.5, 0.6163], ["Si", "1c", 0.5, 0.5, 0.5], ["Si", "1d", 0, 0, 0.5], ["Si", "2g", 0, 0.5, 0.8603]], "relaxed_in": "r²SCAN", "starting_structure": "a calculated one from the Alexandria database"}, "values": {"band_gap_eV": 0.0, "band_gap_with_spin_orbit_eV": null}, "ground_state": {"method": "r²SCAN", "program": "dft", "energy_above_hull_meV_per_atom": 12, "band_gap_eV": 0.0, "band_gap_with_spin_orbit_eV": 0.0, "magnetic_order": "none"}, "notes_on_the_results": {"notes": ["HSE06 with spin–orbit coupling wasn't run, since so plain a metal would have no gap with it either."]}, "run_times": {"this_property": ["HSE06 single point with band energies (10 atoms, 147 k-points, bands at 8 k-points): 43 s on 16 vCPUs (AMD EPYC)."]}}